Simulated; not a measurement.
{"formula": "La2Pd5Sn", "space_group": "I4mm", "property": "optical response and colour of a metal", "method": {"name": "r²SCAN", "program": "dft", "known_error": "In our tests on 21 metals, its reflectance near 633 nm missed the measured one by 4 percentage points in the median, but by 19 to 28 in copper, TiN and AuAl₂, and in an earlier test by 38 in VN."}, "notes": ["The spectrum is that of independent particles, without local fields or spin–orbit coupling. The free electrons' damping isn't calculated, but taken as 0.1 eV. The transitions between bands are smeared by 0.1 eV, and their lifetimes, which would smooth peaks and dips, are left out.", "A reflectance is a flat surface's at normal incidence, and the colour is that of its mirror reflection in daylight. They and ε are means over polarisations. The film is free-standing and has that mean ε, and the sunlight is AM1.5G. The sphere is far smaller than the wavelength, and a value for a range is a mean over photon energy.", "r²SCAN misplaces the f levels of La, so the transitions from or to them are unreliable.", "The lowest plasmon is taken as the first energy at which ε₁ rises through zero with an ε₂ under 2, or under 5 if that zero is sharp. The strongest peak of energy loss can lie far higher. Over 8 eV ε₁ often grazes zero, so the plasmon can be many eV wide, and another zero could have counted. Its energy hasn't been tested against measurement."], "structure": {"cell": {"a": 6.331, "c": 8.419}, "sites": [["La", "4b", 0, 0.5, 0], ["Pd", "2a", 0, 0, 0.0096], ["Pd", "8c", 0.2138, 0.2138, 0.2616], ["Sn", "2a", 0, 0, 0.6833]], "relaxed_in": "r²SCAN", "starting_structure": "a calculated one from the Alexandria database"}, "values": {"unscreened_plasma_energy_of_free_electrons_eV": 1.76, "least_unscreened_plasma_energy_over_polarisations_eV": 1.6, "polarisation_of_plasmon_and_onset": "along c", "lowest_plasmon_eV": 11.15, "interband_onset_eV": null, "reflectance_percent": {"450 nm": 43, "550 nm": 49, "633 nm": 52, "650 nm": 54}, "permittivity_at_633_nm": {"ε1": -1.1, "ε2": 17}, "interband_ε2": {"0.5 eV": 31, "0.75 eV": 48, "1 eV": 54, "1.25 eV": 41, "1.5 eV": 28, "2 eV": 16, "3 eV": 13, "5 eV": 9.3}, "plasmonic_quality_−ε1/ε2_at_633_nm": 0.07, "colour_CIELAB": {"L*": 75, "a*": 0, "b*": 5, "C*": 5}, "sunlight_absorbed_by_an_opaque_piece_percent": 44, "daylight_through_a_10_nm_film_percent": 28, "width_of_hyperbolic_range_eV": 0.0, "absorption_of_a_small_sphere_in_water_um2_per_um3": {"400 to 700 nm": 17, "700 to 1350 nm": 4.5}, "mean_interband_ε2_from_800_to_2500_nm": 43}, "ground_state": {"method": "r²SCAN", "program": "dft", "energy_above_hull_meV_per_atom": 89, "magnetic_order": "none"}, "notes_on_the_results": {"notes": ["The free electrons' plasma energy is 1.76 eV (1.6 across c and 2.1 along c). The plasmon is given for light polarised along c, where the crystal conducts best. That polarisation's ε₁ first rises through zero at 0.24 eV, but with an ε₂ of 43 that is too damped to count as a plasmon. The lowest zero that is sharp, or has little loss, is the plasmon at 11.15 eV.", "Up to 8 eV, the mean ε₂ of the transitions between bands has a local peak of 60 at 0.9 eV. For light polarised along c, the ε₂ of the transitions between bands is already over 1 at 0.3 eV, the lowest energy that is looked at, so no onset is given. A clear window, in which it stays under 1 just above the plasmon, is looked for only where the plasmon lies under 5 eV.", "The absorption of a small sphere of it in water has no strong, clear peak between 0.5 and 5 eV, but rises to 56 μm² per μm³ by 5 eV. The sphere's plasmon needs ε₁ near −3.5 and a small ε₂.", "From 3.33 eV to 3.88 eV, ε₁ is negative for one polarisation and positive for another, and that is the widest of several such stretches. But to count as hyperbolic it has to be larger in size than ε₂ in both, and no such range is 0.05 eV wide. Within that stretch it comes nearest at 3.85 eV, where ε is −0.26 + 11i across c and 0.28 + 13i along c."]}, "run_times": {"this_property": ["r²SCAN single point with independent-particle optics (8 atoms, 7×7×7 k-mesh, 162 bands, k·p interpolation between the k-points): 1.9 min on 4 vCPUs (AMD EPYC)."]}}